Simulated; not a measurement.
{"formula": "Sr3Mo2O7", "space_group": "I4/mmm", "property": "relaxed structure and formation energy", "method": {"name": "r²SCAN", "program": "dft", "known_error": "On oxides and halides in our tests, it missed measured formation enthalpies by 0.07 eV per atom and volumes by 1% on average. Its competing phases and elements may have used any of our builds. Put on one zero, their energies agreed within 0.13 meV per atom in nine of ten, but about one magnetic run in fifty ended in another state."}, "notes": ["A learned potential took the relaxation's first steps, and DFT finished it. No distortion of lower symmetry was looked for, except any that an order of spins or orbitals brings, so the crystal may be unstable against one.", "The hull is built from a list of measured and predicted phases of these elements, in the same method. Most of those were relaxed by a learned potential and then loosely by DFT, which in a few left the potential's cell as it was.", "In our tests the cohesive energies of 22 transition metals missed by 0.4 eV per atom on average, and a compound carries its elements' errors in proportion.", "The states at the Fermi level are averaged over about 0.1 eV.", "A label such as Sr1 counts that element's sites, in the structure's order.", "The formation energy is relative to fcc Sr (ferromagnetic in r²SCAN, unlike the real metal; the moments lower that metal by about 8 meV per Sr atom), bcc Mo and O₂ molecules.", "Our list of phases has no other structure of this formula, so none was compared.", "The relaxed crystal is itself among the listed phases, one from the Materials Project.", "Without a U, r²SCAN can turn an insulating oxide or halide with moments into a metal.", "r²SCAN can give a metal moments that are too large, or that the real one lacks, and can choose the wrong order."], "values": {"formation_energy_eV_per_atom": -2.701, "energy_above_hull_meV_per_atom": 0, "cohesive_energy_eV_per_atom": 5.75, "band_gap_eV": 0.0, "states_at_fermi_level_per_eV_per_atom": 0.35, "unenhanced_sommerfeld_coefficient_mJ_per_K2_per_mol_of_atoms": 0.83, "density_g_per_cm3": 5.79, "volume_Å3_per_atom": 13.56, "magnetic_order": "antiferromagnetic", "kind_of_order_is_decided_in_this_method": true, "net_moment_μB_per_formula_unit": 0.0, "dimensions_of_bonding": 3, "is_polar": false, "nearest_neighbours_Å": {"Mo–O": 1.98, "Sr–O": 2.43}, "neighbours": {"Sr1": "12 O (4 at 2.80 and 8 at 2.82 Å) [SrO₁₂ cuboctahedron]", "Sr2": "9 O (1 at 2.43, 4 at 2.71 and 4 at 2.81 Å)", "Mo": "6 O (4 at 1.98, 1 at 2.03 and 1 at 2.06 Å) [MoO₆ octahedron]", "O1": "2 Mo at 2.03 Å (180° apart) and 4 Sr at 2.80 Å", "O2": "1 Mo at 2.06 Å and 5 Sr (1 at 2.43 and 4 at 2.81 Å)", "O3": "2 Mo at 1.98 Å (179° apart) and 4 Sr (2 at 2.71 and 2 at 2.82 Å)"}, "shortest_distances_of_other_pairs_Å": {"Sr–Mo": 3.35, "Sr–Sr": 3.85, "Mo–Mo": 3.96}, "lowest_mixture_of_other_formulas": [{"formula": "Sr4Mo3O10", "space_group": "Cmce", "share_of_atoms": 0.708, "formation_energy_eV_per_atom": -2.683, "structure_is_by_analogy": true}, {"formula": "Sr2MoO4", "space_group": "I4/mmm", "share_of_atoms": 0.292, "formation_energy_eV_per_atom": -2.746, "structure_is_from": "the Materials Project"}], "energy_above_that_mixture_meV_per_atom": 0}, "structure": {"cell": {"a": 3.958, "c": 20.765}, "sites": [["Sr", "2a", 0, 0, 0], ["Sr", "4e", 0, 0, 0.1865], ["Mo", "4e", 0, 0, 0.4023], ["O", "2b", 0, 0, 0.5], ["O", "4e", 0, 0, 0.3033], ["O", "8g", 0, 0.5, 0.097]], "relaxed_in": "r²SCAN", "before_relaxation": {"source": "a calculated one from the Materials Project", "space_group": "I4/mmm", "cell": {"a": 4.028, "c": 21.322}, "sites": [["Sr", "2a", 0, 0, 0], ["Sr", "4e", 0, 0, 0.1887], ["Mo", "4e", 0, 0, 0.401], ["O", "2b", 0, 0, 0.5], ["O", "4e", 0, 0, 0.3017], ["O", "8g", 0, 0.5, 0.0974]]}}, "notes_on_the_results": {"notes": ["Through its 12 O, Sr1 shares faces with 6 Sr and 8 Mo, and corners with 12 Sr. Through its 9 O, Sr2 shares faces with 5 Sr and 4 Mo, edges with 4 Sr, and corners with 8 Sr and 1 Mo. Through its 6 O, Mo shares faces with 8 Sr, and corners with 1 Sr and 5 Mo (Mo–O–Mo 179 to 180°).", "In its magnetic order, a distortion strains the crystal by up to 1.0%, which is averaged out in the structure that is given. Before that averaging, Mo has 6 O at 1.96 to 2.06 Å."]}, "run_times": {"relaxation_and_ground_state": ["The learned potential PET-MAD, first guess at the structure, which DFT may not use (12 atoms): 17 s on 4 vCPUs (AMD EPYC).", "r²SCAN single point, 19 runs: from 9 s (12 atoms, 243 k-points, light settings) to 1.9 min (12 atoms, 675 k-points, spin-polarised) on 4 vCPUs, summing to 8.8 min.", "r²SCAN single point (24 atoms, 400 k-points, spin-polarised): 27 s on 16 vCPUs (AMD EPYC).", "r²SCAN relaxation, 3 runs (spin-polarised): from 25 s (12 atoms, 256 k-points, 9 steps) to 2.5 min (24 atoms, 400 k-points, 5 steps) on 16 vCPUs (AMD EPYC), summing to 3.4 min.", "r²SCAN relaxation (24 atoms, 128 k-points, spin-polarised, 9 steps): 1.9 min on 4 vCPUs (Intel Xeon 6975P-C).", "r²SCAN single point with band energies (24 atoms, 400 k-points, bands at 225 k-points, spin-polarised): 5 s on one H100 GPU.", "Together these used 1.7 vCPU-hours and 5 s of an H100."]}}